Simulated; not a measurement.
{"formula": "SmYGeBr2", "space_group": "P3m1", "property": "refractive index and optical absorption", "method": {"name": "r²SCAN+rVV10 by independent particles, moved to HSE06's gap, without excitons, local fields, phonons or spin–orbit coupling", "program": "our DFT code", "known_error": "We have no test with 4f electrons held in the core, and in our tests on 54 other crystals with direct gaps over 1.2 eV, it missed the refractive index measured below the gap by 3% on average."}, "notes": ["Local fields would lower the index and the absorption most for light polarised perpendicular to its layers. In our tests on four layered semiconductors, that index less the one within the layers was 0.2 to 0.6 too high, so a large birefringence may be half the real one, and a small one many times too small or of the wrong sign. The 4f electrons of Sm are held in the core, so every transition from or to them is missing, and the real crystal can absorb light below these onsets.", "The onsets share the error of HSE06's gap. In our tests on six semiconductors with 4f electrons in the core, HSE06's gap was narrower than the measured one, mostly an edge of absorption, by 0.35 eV on average and by up to 0.6.", "The remaining notes are on the crystal's structure and ground state.", "Sm is calculated as trivalent, with its 4f electrons held in the core, so their moment and levels are left out. Its PAW file is pslibrary's, regenerated with an added f projector that was set by agreement with VASP.", "Sm's empty 4f level may really lie below the conduction band, and narrow the gap. Sm is really divalent in salts such as its diiodide, but is held trivalent here. So this crystal may really lie above a mixture that holds Sm²⁺."], "caution": "The crystal's structure or ground state is in some doubt; see the notes after the results.", "values": {"refractive_index_at_long_wavelengths": 3.4, "electronic_permittivity": 11.6, "refractive_index_at_589_nm": 2.27, "refractive_index_at_589_nm_by_polarisation": {"across c": 1.98, "along c": 3.19}, "birefringence_at_long_wavelengths": 0.999, "birefringence_at_589_nm": 1.209, "abbe_number": null, "onset_of_direct_absorption_at_1_per_μm_eV": 0.87, "onset_above_band_gap_eV": 0.42, "onset_of_direct_absorption_at_10_per_μm_eV": 0.93, "direct_absorption_at_589_nm_per_μm": 31, "efficiency_of_an_ideal_solar_cell_0.5_μm_thick_by_direct_absorption_percent": 9.2}, "structure": {"cell": {"a": 4.162, "c": 9.83}, "sites": [["Sm", "1a", 0, 0, 0], ["Y", "1b", "1/3", "2/3", 0.3278], ["Ge", "1c", "2/3", "1/3", 0.1667], ["Br", "1a", 0, 0, 0.5029], ["Br", "1b", "1/3", "2/3", 0.8178]], "relaxed_in": "r²SCAN+rVV10", "starting_structure": "a calculated one from the Open Quantum Materials Database"}, "ground_state": {"method": "r²SCAN+rVV10", "program": "our DFT code", "energy_above_hull_meV_per_atom": 2, "magnetic_order_without_4f_moments": "none"}, "notes_on_the_results": {"notes": ["Every transition is moved up by 0.24 eV, which makes the least direct gap 0.87 eV, as in HSE06. The band gap in HSE06 is 0.45 eV, and without phonons nothing is absorbed between the two.", "The transition across r²SCAN+rVV10's least direct gap, at M, is allowed: its Kane energy 2|p|²/m is 1.45 eV, as a mean over polarisations (2.2 across c and 0.00 along c).", "Some polarisation reaches 1 per μm at 0.87 eV, and at 1.45 eV all of them do, a spread of 0.58 eV. By axis, it is first reached at 0.87 eV across c and 1.45 eV along c.", "Up to 8 eV, the mean ε₂, smoothed by 0.1 eV, has peaks of 13 at 1.1 eV, 6.7 at 5.0 eV and 7.8 at 7.0 eV.", "Light of 589 nm lies above the direct gap, so the index there is the real part of a complex one, which we haven't tested and which can change fast with the wavelength. The mean index doesn't rise from 656 nm to 486, where it is 2.61 and 2.11, so it has no Abbe number.", "Sunlight (AM1.5G) offers 66.8 mA/cm² above the band gap of 0.45 eV, of which a film 500 nm thick on a mirror, with no reflection at its front, absorbs 52.1 by direct transitions. With only the radiative loss of a perfect absorber with that gap, a film's efficiency would be 9.2%.", "The remaining notes are on the crystal's structure and ground state.", "In r²SCAN+rVV10, a gap as narrow as this crystal's is often half the real one, or less."]}, "run_times": {"this_property": ["Our DFT code, HSE06 single point with band energies, 2 runs (5 atoms, 144 k-points): 67 s (bands at 2 k-points) and 2.2 min (bands at 6 k-points) on 16 vCPUs (Intel Xeon).", "Our DFT code, r²SCAN+rVV10 single point with independent-particle optics (5 atoms, 243 k-points, 62 bands, k·p interpolation between the k-points): 37 s on 4 vCPUs (Intel Xeon).", "Our DFT code, r²SCAN+rVV10 single point with independent-particle optics (5 atoms, 243 k-points, 1 k-point for the optics, 19 empty bands): 28 s on 4 vCPUs (Intel Xeon).", "Together these used 57 vCPU-minutes."]}}